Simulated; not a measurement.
{"formula": "Ni5Cu6", "space_group": "C2/m", "property": "magnetocrystalline anisotropy and orbital moments", "method": {"name": "r²SCAN with spin–orbit coupling, in the projected form, by second variation, summed by tetrahedra, without the spins' canting", "program": "dft", "known_error": "On 20 ferromagnetic metals in our tests, given their measured structures and orders, it had the measured easy direction for 16 and the anisotropy constant within a factor of two for 10, but another order can reverse its sign. r²SCAN has no unique form for spins that can tilt. On 60 random magnets with small cells, in the DFT code but with smearing, older PAW data and coarser k-meshes, the spin–orbit part in its multicollinear form, which we trust less, differed from the projected form's by a median of 21%, and had the other sign for 6."}, "notes": ["The anisotropy is for 0 K, and includes the dipolar energy. We haven't tested the orbital moments against measurements.", "An element's sites are numbered as they come in the structure."], "caution": "The crystal's structure or ground state is in some doubt; see the notes after the results.", "structure": {"cell": {"a": 12.727, "b": 3.521, "c": 5.571, "beta": 105.36}, "sites": [["Ni", "2a", 0, 0, 0], ["Ni", "4i", 0.2716, 0, 0.3701], ["Ni", "4i", 0.3631, 0, 0.8143], ["Cu", "4i", 0.0909, 0, 0.4527], ["Cu", "4i", 0.1824, 0, 0.9109], ["Cu", "4i", 0.4536, 0, 0.2689]], "relaxed_in": "r²SCAN", "starting_structure": "a calculated one from the Alexandria database"}, "values": {"anisotropy_constant_MJ_per_m3": 0.076, "anisotropy_energy_meV_per_magnetic_atom": 0.011, "easy_axis": "b", "hard_axis": "[−0.37 0 1]", "direction_is_clear_of_the_k_point_error": true, "spin_magnetisation_T": 0.19, "orbital_moments_μB": {"spins along b": {"Ni1": 0.042, "Ni2": 0.043, "Ni3": 0.039}, "spins along [0.48 0 1]": {"Ni1": 0.029, "Ni2": 0.046, "Ni3": 0.038}}}, "ground_state": {"method": "r²SCAN", "program": "dft", "energy_above_hull_meV_per_atom": 50, "magnetic_order": "ferromagnetic", "kind_of_order_is_decided_in_this_method": false}, "notes_on_the_results": {"notes": ["Spin–orbit coupling is added to the collinear state by second variation. In r²SCAN the spin moments within atomic spheres are Ni1 0.36, Ni2 0.51, Ni3 0.42 μB.", "The easiest direction is b. Spins along [0.48 0 1] cost 0.0114 meV per magnetic atom more, and along [−0.37 0 1], the hardest, 0.0766. The barrier between the first two is K = 0.076 MJ/m³, to within about 0.022 from the k-points and how they are summed.", "In meV per magnetic atom, the energy along [0.48 0 1] less that along b is made of +0.0069 from spin–orbit coupling in second variation with smearing, +0.0044 from removing the smearing and +0.0002 from the dipolar fields between the atoms (without a sample's shape). Half the change in each element's spin–orbit energy is Ni +0.0104, Cu −0.0037. That splits what two elements cause together equally between them, and would add up to the first part if second order were exact. The shares leave out what removing the smearing adds, so they are at best a rough guide to which element causes the anisotropy.", "Orbital moments are means over a site's atoms, projected on orthogonalised (Löwdin) atomic orbitals, in second variation, and positive where parallel to the atom's spin.", "The anisotropy field 2|K|/M would be 0.98 T and the hardness 1.59, but no field, magnetic hardness or energy product is given as a value where μ₀M is under 0.2 T.", "The dipolar part is summed over the spin density of the run without spin–orbit coupling. It leaves out each atom's field on itself, taking an atom to be all the points that lie nearest to it.", "In its projected form, r²SCAN sees the spin density only along the direction that is being tested, so a tilt of the spins away from that direction has no exchange field. Symmetry lets the spins cant when they lie along some of these directions. The projected form leaves out the energy of that canting, which can exceed the whole anisotropy, and reverse its sign.", "The finest k-mesh has 3,240 points. The directions' energies are summed on it by tetrahedra, which have no smearing but converge more slowly with the k-mesh. The density, the spin and orbital moments and the elements' shares have a Gaussian smearing of 0.1 eV. The PAW data and the cutoff, of 528 eV, are the defaults of the DFT code.", "The remaining notes are on the crystal's structure and ground state.", "The magnetic order is undecided, since the lowest states are too close to rank with confidence. DFT often gives a metal weak moments that the real one lacks, so this one's may not be real."]}, "run_times": {"this_property": ["r²SCAN single point (11 atoms, 405 k-points, spin-polarised): 64 s on 8 vCPUs (Intel Xeon).", "NumPy and SciPy, dipolar sum over the spin density: 8 s on 8 vCPUs (Intel Xeon).", "r²SCAN single point with force-theorem magnetic anisotropy, continued from the converged state (11 atoms, 405 k-points, 3,240-point k-mesh for the non-self-consistent bands, spin-polarised): 9.5 min on 8 vCPUs (Intel Xeon).", "Together these used 85 vCPU-minutes."]}}